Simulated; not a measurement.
{"material": "amorphous SiO₂/largely crystalline HfO₂ with an oxide layer of 75% Ta and 25% Pr", "family": "dipole layers between amorphous silica and largely crystalline hafnia", "design": {"dopant": "Pr", "codopant": "Ta", "share": 75}, "added_cations_1e14_per_cm2": {"Pr": 1.81, "Ta": 5.44}, "method": "Learned potentials made this structure. NEP89 quenched the two films, and PET-MAD relaxed them, and then, with every mass set to 25 u, melted the middle of the stack at 5000 K, held it at 3200 K for 4.5 ps, cooled it to 1400 K in 9 ps and then to 100 K, and relaxed it. r²SCAN in our DFT code at 500 eV (PAW, Γ point, dipole correction) then relaxed it for up to 12 steps, towards 0.12 eV/Å. Atoms tagged 0 stayed where the potentials put them, and those tagged 2 moved as one body. The undoped stacks' and crystalline oxides' values were calculated beforehand in our DFT code, with the same PAW files. A threshold shift is the vacuum step of a blank, which is the same stack with a layer of HfO₂, less this stack's. The learned potential is poor for open 4f shells, so it melted La in place of Pr, and only the DFT relaxation tells the two apart. There Pr is trivalent, with its 4f electrons held in the core, so their levels are left out of the gap.", "check_against_measurements": "This method missed its check: for six elements, differences between mean shifts were 0.32 V off, where 0.25 was allowed and predicting no change gives 0.44. That supports a large change's direction, and not its size. The other quantities are unchecked. No measured shift was compared for Pr.", "limits": "There is no silicon channel, gate metal or fixed charge, and the layer was put at the interface by hand. The potentials have no explicit long-range electrostatics. PET-MAD's energies favour large dipoles more than r²SCAN's do, so it probably exaggerates differences between layers. The slab's free faces can set its gap. The melt's height is fixed by an assumed volume for each oxide, which the added thickness mostly repeats.", "note": "This is one small glass. Its step scatters from glass to glass by 0.6 to 1.2 V, depending on the layer, so only the mean of many is a prediction. A state's shares are as our DFT code divides it among the atoms, and another division would give other shares.", "caution": "Some of these results are doubtful; see the notes after them.", "zero_of_the_shifts": "The blank only adds HfO₂ to HfO₂, which should shift nothing, yet its vacuum step lies 0.26 ± 0.05 V from that of the stack with no layer, for an unknown cause. So the zero of these shifts is unsure by about that much, and those from the blank were mostly more negative than the measured ones. This layer's mean shift is negative from the blank and positive from the stack with no layer, so the calculation doesn't show which way it moves a threshold.", "threshold_shift_of_all_cells_V": {"mean": -0.26, "standard_error": 0.074, "cells": 127, "mean_from_the_stack_with_no_layer": 0.009}, "r2SCAN": {"vacuum_step_hafnia_less_silica_eV": -3.552, "slab_gap_eV": 2.507, "highest_filled_state_shares": {"O": 0.96, "Si": 0.03, "Hf": 0.0, "Ta": 0.0, "Pr": 0.01}, "lowest_empty_state_shares": {"O": 0.4, "Si": 0.0, "Hf": 0.6, "Ta": 0.0, "Pr": 0.0}, "threshold_shift_V": 2.536, "largest_force_left_eV_per_angstrom": 0.081, "dopants": {"Pr": {"effective_coordination_number": 4.67, "oxygen_bond_angstrom": 2.356, "share_of_its_oxygens_on_Si": 0.56, "share_of_its_oxygens_on_Hf": 0.0}, "Ta": {"effective_coordination_number": 4.28, "oxygen_bond_angstrom": 1.907, "share_of_its_oxygens_on_Si": 0.18, "share_of_its_oxygens_on_Hf": 0.36}}, "Si_O_Si_bridges": 43, "oxygens_on_one_Si": 10, "O_O_bonds": 0}, "structure_from_the_learned_potentials": {"cell_angstrom": [10.5, 10.5, 30.0], "elements": "O Si O O O Si Si Si Si O O Si O O O O Si O O O O O O Si O Si O O O O O Si O O O O Si O O Si O O Si O Si Si O O O Si Si Si Si O Si Si O Si O O O Si Si O O O O O O O O O O Hf O O O Hf Hf Hf O O O Hf O O O O Hf Hf Hf Hf O Hf Hf O O O O O Hf Hf O O O Hf Hf Hf O O O O O O O Hf O O O O O O O Hf O O Hf Hf Hf O O Hf O O O O Hf O O O O O O Hf Ta O O Pr Ta Ta Pr O O O O O O O O Ta O O O O Ta O O O O Ta", "tags": "10011101111111000001100011010111011110101011100001010001110100000111000122221112212121111111212211222121222122221112111221121212211122112211221211111111111111111111111111", "positions_angstrom": [[4.55, 9.508, 12.089], [4.524, 10.298, 5.991], [1.972, 4.996, 6.537], [3.25, 10.426, 10.045], [3.98, 3.813, 10.96], [3.672, 3.111, 12.4], [3.104, 3.962, 7.107], [1.681, 6.975, 11.792], [5.93, 9.28, 11.254], [1.009, 8.024, 10.692], [9.241, 6.883, 10.505], [3.337, 0.04, 11.689], [1.942, 10.195, 12.488], [7.5, 3.662, 10.938], [4.598, 0.019, 7.629], [3.506, 0.895, 5.328], [0.924, 6.164, 7.002], [7.426, 4.479, 6.384], [9.435, 8.549, 8.701], [9.956, 3.936, 12.075], [6.876, 8.051, 11.612], [1.912, 10.171, 6.933], [0.801, 6.593, 8.572], [9.848, 1.529, 6.335], [6.915, 0.001, 11.632], [7.794, 6.775, 11.245], [3.828, 8.836, 5.767], [8.535, 1.765, 12.236], [4.62, 3.964, 6.44], [2.095, 3.471, 12.744], [2.639, 6.048, 10.839], [10.391, 7.532, 9.596], [3.237, 8.404, 8.286], [7.995, 3.747, 13.738], [8.054, 6.069, 12.627], [4.642, 3.604, 13.544], [0.522, 0.485, 12.716], [7.57, 10.186, 7.584], [3.786, 1.509, 12.15], [2.565, 8.672, 6.811], [9.713, 10.077, 12.289], [9.697, 3.078, 6.742], [8.423, 3.355, 12.241], [4.648, 7.296, 15.039], [6.086, 7.214, 15.87], [2.15, 1.126, 6.211], [9.974, 0.565, 7.648], [9.91, 5.659, 6.618], [6.497, 2.114, 6.971], [2.844, 4.609, 10.123], [7.138, 0.727, 6.401], [8.483, 0.359, 11.502], [8.919, 4.444, 7.09], [8.658, 4.427, 8.709], [4.135, 9.626, 8.914], [7.293, 4.557, 9.608], [5.488, 9.166, 9.684], [0.875, 3.258, 11.679], [6.092, 4.233, 8.586], [7.523, 6.879, 19.597], [2.488, 2.455, 7.107], [8.942, 10.105, 8.467], [6.124, 3.7, 7.043], [1.508, 7.546, 6.328], [8.492, 1.073, 5.556], [6.904, 6.02, 10.124], [8.786, 0.291, 9.916], [0.602, 6.302, 12.74], [3.309, 4.565, 8.572], [6.03, 0.002, 5.455], [0.724, 1.404, 5.478], [0.635, 1.662, 11.593], [3.601, 2.668, 22.854], [5.351, 3.785, 23.135], [0.104, 5.195, 22.654], [5.344, 5.156, 24.604], [1.797, 3.219, 17.087], [7.146, 0.142, 20.487], [6.975, 5.228, 20.518], [7.104, 1.202, 24.245], [7.102, 10.445, 22.663], [8.773, 1.413, 20.574], [1.85, 10.405, 24.617], [5.374, 2.631, 19.231], [7.098, 7.919, 22.846], [3.622, 8.768, 19.367], [1.905, 1.235, 20.768], [0.183, 9.345, 18.98], [1.741, 7.9, 19.371], [3.589, 10.463, 20.527], [0.215, 5.214, 20.596], [1.804, 2.587, 19.24], [3.589, 5.196, 22.654], [8.913, 2.641, 18.87], [8.854, 3.783, 23.138], [8.848, 5.158, 24.605], [3.425, 1.15, 18.74], [5.318, 3.937, 20.946], [8.856, 10.406, 24.615], [5.351, 10.406, 24.618], [5.348, 9.036, 23.145], [3.517, 5.257, 20.475], [3.598, 10.444, 22.661], [7.205, 9.323, 18.848], [0.103, 2.668, 22.856], [3.594, 6.447, 24.239], [1.852, 3.786, 23.142], [0.082, 0.178, 20.542], [0.103, 10.446, 22.657], [0.097, 7.92, 22.849], [5.355, 2.348, 24.665], [1.844, 7.599, 24.669], [8.824, 4.376, 20.976], [5.143, 6.42, 20.307], [5.496, 9.3, 20.971], [3.602, 1.199, 24.245], [7.031, 1.364, 18.591], [9.324, 2.514, 16.876], [10.331, 6.885, 19.66], [1.854, 2.348, 24.672], [5.349, 7.596, 24.667], [2.262, 6.137, 15.694], [5.328, 1.27, 20.633], [7.096, 6.449, 24.234], [2.678, 6.036, 18.565], [7.094, 5.194, 22.65], [5.536, 8.05, 19.129], [8.849, 9.036, 23.141], [0.103, 1.197, 24.245], [0.064, 3.943, 19.06], [6.846, 1.201, 15.699], [8.946, 8.156, 18.93], [7.105, 2.669, 22.851], [8.844, 7.598, 24.666], [8.854, 9.323, 20.91], [1.855, 3.904, 20.938], [1.847, 9.036, 23.142], [3.597, 7.919, 22.855], [3.624, 3.73, 19.019], [0.328, 3.82, 14.968], [1.848, 5.156, 24.616], [8.852, 2.349, 24.672], [1.972, 6.478, 20.895], [0.097, 6.45, 24.239], [0.331, 9.206, 16.631], [0.141, 1.463, 18.949], [6.856, 8.704, 15.815], [9.49, 5.746, 14.212], [2.82, 4.92, 16.998], [7.092, 10.335, 16.802], [6.153, 3.571, 15.096], [0.321, 1.108, 14.245], [9.046, 10.202, 16.89], [5.16, 10.027, 17.475], [2.724, 7.632, 12.942], [4.132, 1.761, 16.064], [1.919, 8.453, 17.386], [9.673, 7.722, 17.13], [3.347, 9.595, 15.264], [3.505, 0.288, 16.765], [5.597, 7.144, 17.44], [7.011, 5.978, 15.454], [4.514, 4.587, 16.622], [1.408, 3.818, 10.251], [2.841, 7.831, 14.775], [7.061, 3.857, 19.01], [0.854, 8.522, 14.994], [1.413, 0.529, 16.652], [1.773, 9.262, 20.995], [0.368, 2.271, 15.831]]}, "structure_after_r2SCAN": {"cell_angstrom": [10.5, 10.5, 30.0], "elements": "O Si O O O Si Si Si Si O O Si O O O O Si O O O O O O Si O Si O O O O O Si O O O O Si O O Si O O Si O Si Si O O O Si Si Si Si O Si Si O Si O O O Si Si O O O O O O O O O O Hf O O O Hf Hf Hf O O O Hf O O O O Hf Hf Hf Hf O Hf Hf O O O O O Hf Hf O O O Hf Hf Hf O O O O O O O Hf O O O O O O O Hf O O Hf Hf Hf O O Hf O O O O Hf O O O O O O Hf Ta O O Pr Ta Ta Pr O O O O O O O O Ta O O O O Ta O O O O Ta", "tags": "10011101111111000001100011010111011110101011100001010001110100000111000122221112212121111111212211222121222122221112111221121212211122112211221211111111111111111111111111", "positions_angstrom": [[4.57, 9.393, 12.071], [4.524, 10.298, 5.991], [1.972, 4.996, 6.537], [3.251, 10.41, 10.045], [3.988, 3.696, 10.975], [3.661, 2.975, 12.397], [3.104, 3.962, 7.107], [1.65, 6.832, 11.71], [5.947, 9.234, 11.22], [0.976, 7.95, 10.705], [9.232, 6.788, 10.445], [3.361, -0.081, 11.677], [1.964, 10.0, 12.424], [7.528, 3.499, 10.875], [4.598, 0.019, 7.629], [3.506, 0.895, 5.328], [0.924, 6.164, 7.002], [7.426, 4.479, 6.384], [9.435, 8.549, 8.701], [10.004, 3.795, 11.927], [6.962, 8.056, 11.53], [1.912, 10.171, 6.933], [0.801, 6.593, 8.572], [9.848, 1.529, 6.335], [6.876, -0.011, 11.647], [7.827, 6.727, 11.261], [3.828, 8.836, 5.767], [8.602, 1.634, 12.271], [4.62, 3.964, 6.44], [2.065, 3.288, 12.704], [2.553, 5.888, 10.756], [10.369, 7.502, 9.573], [3.237, 8.404, 8.286], [8.08, 3.67, 13.623], [8.101, 6.129, 12.685], [4.584, 3.468, 13.584], [0.534, 0.256, 12.564], [7.57, 10.186, 7.584], [3.795, 1.37, 12.205], [2.565, 8.672, 6.811], [9.682, 9.896, 12.204], [9.697, 3.078, 6.742], [8.49, 3.221, 12.143], [4.826, 6.835, 14.642], [6.178, 6.768, 15.572], [2.15, 1.126, 6.211], [9.974, 0.565, 7.648], [9.91, 5.659, 6.618], [6.497, 2.114, 6.971], [2.855, 4.46, 10.096], [7.138, 0.727, 6.401], [8.457, 0.258, 11.485], [8.919, 4.444, 7.09], [8.658, 4.427, 8.709], [4.135, 9.626, 8.914], [7.299, 4.495, 9.61], [5.492, 9.152, 9.664], [0.901, 3.06, 11.577], [6.092, 4.233, 8.586], [7.661, 6.123, 19.167], [2.488, 2.455, 7.107], [8.942, 10.105, 8.467], [6.124, 3.7, 7.043], [1.508, 7.546, 6.328], [8.492, 1.073, 5.556], [6.886, 5.902, 10.242], [8.75, 0.284, 9.908], [0.675, 6.17, 12.762], [3.309, 4.565, 8.572], [6.03, 0.002, 5.455], [0.724, 1.404, 5.478], [0.65, 1.464, 11.491], [3.744, 1.897, 22.488], [5.494, 3.013, 22.769], [0.247, 4.423, 22.287], [5.488, 4.384, 24.238], [1.966, 2.647, 16.773], [7.323, -0.598, 20.143], [7.099, 4.488, 20.127], [7.247, 0.43, 23.878], [7.245, 9.674, 22.297], [8.922, 0.676, 20.36], [1.993, 9.634, 24.25], [5.484, 1.884, 18.857], [7.242, 7.147, 22.48], [3.786, 8.082, 19.029], [2.044, 0.502, 20.439], [0.317, 8.641, 18.612], [1.898, 7.202, 18.979], [3.728, 9.752, 20.174], [0.379, 4.546, 20.225], [1.931, 1.884, 18.924], [3.732, 4.424, 22.287], [9.039, 2.009, 18.706], [8.998, 3.012, 22.772], [8.991, 4.387, 24.239], [3.551, 0.496, 18.448], [5.467, 3.176, 20.598], [9.0, 9.634, 24.249], [5.495, 9.635, 24.252], [5.492, 8.265, 22.779], [3.655, 4.523, 20.124], [3.741, 9.673, 22.295], [7.347, 8.604, 18.506], [0.247, 1.897, 22.49], [3.738, 5.675, 23.873], [1.995, 3.014, 22.776], [0.21, -0.562, 20.2], [0.246, 9.675, 22.291], [0.24, 7.149, 22.482], [5.498, 1.577, 24.298], [1.987, 6.828, 24.302], [8.962, 3.579, 20.545], [5.302, 5.663, 19.995], [5.653, 8.56, 20.649], [3.746, 0.428, 23.878], [7.285, 0.665, 18.345], [9.387, 1.984, 16.726], [10.479, 6.177, 19.224], [1.997, 1.577, 24.306], [5.492, 6.825, 24.3], [2.523, 5.601, 15.38], [5.474, 0.518, 20.261], [7.239, 5.678, 23.868], [2.829, 5.358, 18.238], [7.237, 4.423, 22.283], [5.713, 7.316, 18.873], [8.992, 8.265, 22.775], [0.246, 0.426, 23.879], [0.275, 3.272, 18.733], [7.047, 0.768, 15.464], [9.09, 7.422, 18.437], [7.248, 1.898, 22.485], [8.988, 6.827, 24.299], [9.001, 8.569, 20.564], [1.998, 3.182, 20.616], [1.99, 8.265, 22.776], [3.74, 7.148, 22.488], [3.757, 3.014, 18.713], [0.237, 3.563, 14.942], [1.991, 4.385, 24.249], [8.996, 1.578, 24.305], [2.108, 5.756, 20.54], [0.24, 5.679, 23.872], [0.525, 8.755, 16.354], [0.237, 0.789, 18.691], [6.976, 8.232, 15.526], [9.518, 5.603, 14.239], [3.033, 4.335, 16.634], [7.257, 9.852, 16.517], [6.298, 3.139, 14.912], [0.376, 0.828, 14.115], [9.209, 9.602, 16.651], [5.354, 9.683, 17.186], [2.86, 7.437, 12.717], [4.326, 1.387, 15.837], [2.065, 7.782, 17.029], [9.82, 7.091, 16.651], [3.572, 9.125, 15.025], [3.698, -0.139, 16.449], [5.544, 6.725, 17.091], [7.144, 5.516, 15.387], [4.779, 4.088, 16.511], [1.474, 3.583, 10.165], [2.998, 7.372, 14.526], [7.132, 3.157, 18.626], [1.032, 8.173, 14.702], [1.598, -0.021, 16.444], [1.904, 8.519, 20.64], [0.419, 1.962, 15.648]]}, "notes_on_the_results": {"known_limit": "Where our DFT code holds a lanthanide's 4f shell in the core, it uses pslibrary's PAW files with an added f projector. That projector was set by agreement with VASP, so a repeat in VASP isn't wholly independent. "}, "run_times": ["melt and quench of 2 cells with the learned potential PET-MAD, 64 runs (170 atoms): 3,091 to 5,997 s each on 4 vCPUs (AMD EPYC, Intel Xeon).", "r²SCAN relaxation in our DFT code, 128 runs (170 atoms): 136 to 836 s each on 16 vCPUs (AMD EPYC, Intel Xeon).", "HSE06 single point in our DFT code, 4 runs (170 atoms): 491 to 578 s each on 16 vCPUs (AMD EPYC)."]}